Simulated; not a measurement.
{"compound": "Sn(C4H9)2(C4H6S2)", "formula": "C12H24S2Sn", "g_per_mol": 351.2, "ligands_with_charges_guessed_from_their_bond_lengths": {"C4H9": "[CH2-]CCC, bound by 1 C", "C4H6S2": "CC([S-])=C(C)[S-], bound by 2 S"}, "crystal": "The start is a measured structure (at 195 K, P. Chandrasekaran et al., 2009, doi:10.1021/ic802016b; COD 4301581). As it's used here, it's in P-1 and is made of molecules, with 4 C12H24S2Sn in a primitive cell.", "method": "Plane-wave PAW DFT in VASP 6.6.1, at 520 eV, without spin–orbit coupling. rev-vdW-DF2 relaxed the crystal, with its cell and in its starting symmetry unless a mode at Γ proved clearly unstable, and the free molecule. r²SCAN-D4, r²SCAN+rVV10 and, in all but the dearest crystals, PBE0-D4 are single points on those structures. The compound is taken to stay this crystal and to evaporate whole: melting, other crystal forms, the loss of a ligand and decomposition weren't calculated, so a value doesn't show that it can be sublimed. Each molecule is in a cube that keeps it over 9 Å from its images, with a dipole correction. The crystal's k-mesh is 2×2×1 for its energies, in a primitive cell of 9.8×10.5×14.8 Å, and repeats over at least 10.5 Å for its relaxation. PBE0's exact exchange is cut off at 7 Å in both phases. No larger or smaller molecule was tried in the vapour. Its vibrations weren't calculated, so it has no vapour pressure, and the crystal's stability is untested.", "known_errors": ["In a check against measurements, rev-vdW-DF2 met our marks for enthalpies and temperatures, but missed our mark for changes between like compounds. They're mostly halides, carbonyls, cyclopentadienyls and β-diketonates, with no amide or alkoxide. Some vibrations, single points and gases' shapes were redone after its first scores.", "On 69 measured crystals the enthalpy's mean error was 13% in rev-vdW-DF2, 13% in r²SCAN-D4, 19% in r²SCAN+rVV10 and 11% in PBE0-D4, with biases of +8%, +3%, +17% and +3%. Part of that is the measurements', as two of one compound differ by 13% on average, in the 39 that have several. In rev-vdW-DF2 the change between 92 like pairs was off by 14 kJ/mol (81% of its mean size), with the right sign in 40 of the 53 changes of 10 kJ/mol or more.", "On 29, the kelvins at which a measured pressure is reached were off by 8%, 12%, 8% and 12%, in that order of methods, and the pressures by a mean 1.0, 1.6, 1.0 and 1.7 powers of ten. For the 16 metal-organics, hypothetical packings included, log10 of the calculated pressure over the measured one averaged +1.2, +1.9, +0.1 and +2.4, and 9 M(acac)3's entropies of sublimation were 12 to 20% too high, which r²SCAN+rVV10's high enthalpies offset.", "Hypothetical packings were off by 24% in 25 enthalpies and 15% in 6 temperatures, in rev-vdW-DF2. The worst temperature, ZrBr4's, was off by -44%.", "A second DFT program, our DFT code, repeated 44 early crystals' static energies on the same structures. It differed by a mean 1.5% in r²SCAN+rVV10, but was always lower in rev-vdW-DF2: by 4 to 7% for compounds with carbon, and by up to 18% for halides.", "In small crystals, 680 eV (six tested) or finer grids (five) moved the static energies by 0.6% at most. Another 3 Å on the least vacuum and the mesh's least repeat (eleven) moved them by up to 0.3%, or 2% in SbI3. A larger cell for the vibrations moved six crystals' entropies by up to 1.6%, and their lowest optical modes by up to 7%, but in 39 whose first cell had forces of over 0.04 eV/Å it moved the entropy by up to 6%, and in 17 of those a low mode by 10 to 58%. ", "For a random 30 early molecules of over 35 atoms, a longer search of the gas's shapes, from another seed, gained at most 0.6 kJ/mol (0.3% of the static energy). "], "spin": {"net_unpaired_electrons": "0", "about": "No other spin of the crystal's own molecule was calculated."}, "sublimation": [{"change": "Sn(C4H9)2(C4H6S2), crystal → Sn(C4H9)2(C4H6S2), gas", "static_energy_kJ_per_mol": {"rev-vdW-DF2": 137.1, "r²SCAN-D4": 123.2, "r²SCAN+rVV10": 138.5, "PBE0-D4": 122.8, "range": "15.7 kJ/mol, 12% of their mean size"}, "enthalpy_at_298_K_kJ_per_mol_guessed_as_2RT_less": {"rev-vdW-DF2": 132.1, "r²SCAN-D4": 118.2, "r²SCAN+rVV10": 133.6, "PBE0-D4": 117.8, "range": "15.8 kJ/mol, 13% of their mean size"}}], "parts_of_the_first_static_energy_kJ_per_mol": {"parting_the_rigid_molecules_in_rev-vdW-DF2": 165.9, "their_relaxing_in_the_gas_in_rev-vdW-DF2": -28.8, "the_D4_term_of_r²SCAN-D4": 72.9, "the_D4_term_of_PBE0-D4": 127.3}, "in_rev-vdW-DF2": {"mean_bonds_Å": {"measured": {"Sn–S": 2.428, "Sn–C": 2.144}, "relaxed_crystal": {"Sn–S": 2.498, "Sn–C": 2.179}, "gas": {"Sn–S": 2.431, "Sn–C": 2.185}}, "crystal": {"density_g_per_cm3": 1.575, "short_contacts_between_molecules_Å": {"S···H": 2.71, "S···S": 3.42, "H···H": 2.07, "Sn···S": 3.01}, "space_group": "P-1", "hall_symbol": "-P 1", "cell_Å_and_degrees": [9.823, 10.466, 14.794, 83.762, 86.342, 78.706], "fractional_sites": "Sn 0.1488 0.4559 0.2457; Sn 0.6218 0.5171 0.2593; S 0.1980 0.6299 0.3301; S 0.9213 0.4732 0.3408; S 0.4230 0.5057 0.1610; S 0.7652 0.3704 0.1572; C 0.0396 0.6737 0.3937; C 0.9301 0.6113 0.3990; C 0.0443 0.7879 0.4473; C 0.8038 0.6468 0.4612; C 0.8574 0.8858 0.0375; C 0.0007 0.0365 0.2405; C 0.9222 0.7413 0.0346; C 0.0890 0.1425 0.2239; C 0.0034 0.6842 0.1194; C 0.1688 0.1559 0.3066; C 0.0692 0.5403 0.1144; C 0.2605 0.2587 0.2888; C 0.5017 0.3761 0.0958; C 0.6394 0.3240 0.0936; C 0.4006 0.3342 0.0382; C 0.7036 0.2195 0.0321; C 0.6650 0.0493 0.4879; C 0.5707 0.0247 0.2333; C 0.5964 0.1940 0.4832; C 0.4907 0.9510 0.1782; C 0.6325 0.2701 0.3932; C 0.4855 0.8116 0.2214; C 0.5741 0.4166 0.3909; C 0.6292 0.7231 0.2249; H 0.1152 0.8489 0.4129; H 0.0819 0.7527 0.5161; H 0.9416 0.8513 0.4546; H 0.8084 0.7320 0.4974; H 0.7947 0.5639 0.5129; H 0.7071 0.6690 0.4235; H 0.7887 0.9015 0.0987; H 0.9383 0.9447 0.0398; H 0.7955 0.9254 0.9776; H 0.9381 0.0354 0.1816; H 0.9279 0.0538 0.2999; H 0.0658 0.9381 0.2534; H 0.8410 0.6836 0.0288; H 0.9917 0.7275 0.9732; H 0.1632 0.1223 0.1655; H 0.0205 0.2372 0.2038; H 0.9322 0.6957 0.1804; H 0.0841 0.7418 0.1282; H 0.2346 0.0598 0.3275; H 0.0942 0.1789 0.3645; H 0.1541 0.5275 0.0620; H 0.9913 0.4832 0.1001; H 0.3404 0.2351 0.2344; H 0.3140 0.2707 0.3498; H 0.4515 0.2559 0.9967; H 0.3514 0.4175 0.9912; H 0.3164 0.2984 0.0805; H 0.6445 0.1396 0.0369; H 0.8104 0.1756 0.0507; H 0.7069 0.2611 0.9603; H 0.6363 0.0022 0.4307; H 0.6345 0.9946 0.5514; H 0.7792 0.0377 0.4847; H 0.5227 0.0310 0.3026; H 0.5707 0.1252 0.2023; H 0.6801 0.9754 0.2401; H 0.6289 0.2395 0.5404; H 0.4822 0.2037 0.4918; H 0.5375 0.9456 0.1082; H 0.3831 0.0059 0.1709; H 0.7468 0.2537 0.3820; H 0.5935 0.2290 0.3364; H 0.4365 0.8167 0.2908; H 0.4162 0.7693 0.1822; H 0.6174 0.4614 0.4437; H 0.4596 0.4384 0.3991; H 0.6972 0.7508 0.2727; H 0.6829 0.7239 0.1571"}, "gas": {"Sn(C4H9)2(C4H6S2)": {"search": "The learned potential OrbMol-v2 relaxed 48 shaken starts, with any groups turned, and no other isomer tried. DFT relaxed the shape that it has in the crystal's start, and the potential's lowest. The second ended lower, by 2.9 kJ/mol.", "ligand_atoms_at_bonding_distance": "Sn has 2 C and 2 S", "dipole_D": 1.26, "structure_Å": "Sn 0.571 -0.780 0.082; S 0.763 1.367 -1.040; S -1.584 -0.143 1.010; C -0.840 2.017 -0.618; C -1.758 1.427 0.187; C -1.031 3.349 -1.304; C -3.107 2.015 0.525; C -3.007 -1.603 -3.157; C 2.421 2.559 3.181; C -1.570 -1.441 -2.667; C 1.794 1.231 2.763; C -1.114 -2.610 -1.792; C 2.768 0.342 1.989; C 0.318 -2.476 -1.275; C 2.171 -0.997 1.552; H -0.988 3.228 -2.399; H -0.222 4.045 -1.027; H -1.986 3.823 -1.052; H -3.258 3.009 0.090; H -3.227 2.101 1.618; H -3.917 1.358 0.166; H -3.127 -2.524 -3.750; H -3.705 -1.660 -2.307; H -3.315 -0.755 -3.788; H 3.306 2.401 3.818; H 1.709 3.182 3.743; H 2.744 3.133 2.297; H -0.883 -1.342 -3.528; H -1.484 -0.498 -2.098; H 1.434 0.684 3.654; H 0.900 1.426 2.144; H -1.201 -3.549 -2.373; H -1.813 -2.711 -0.941; H 3.657 0.149 2.621; H 3.135 0.898 1.107; H 1.034 -2.319 -2.099; H 0.641 -3.370 -0.718; H 1.738 -1.545 2.405; H 2.924 -1.651 1.085"}}}, "run_times": ["r²SCAN single point on a molecule, to choose its spin, in VASP (39 atoms): 57 s on 16 vCPUs (AMD EPYC).", "rev-vdW-DF2 relaxation of a crystal and its cell in VASP (156 atoms): 1,586 s on 16 vCPUs (AMD EPYC).", "single points on a crystal, up to r²SCAN+rVV10, in VASP (156 atoms): 921 s on 16 vCPUs (AMD EPYC).", "single points on a crystal, up to PBE0, in VASP (156 atoms): 3,515 s on 16 vCPUs (AMD EPYC).", "rev-vdW-DF2 single point on a molecule in its crystal's shape, in VASP, 2 runs (39 atoms): 133 to 201 s each on 16 vCPUs (AMD EPYC).", "a search of a molecule's shapes, with the learned potential OrbMol-v2 (39 atoms): 133 s on 8 vCPUs (AMD EPYC).", "rev-vdW-DF2 relaxation of a molecule in VASP, 2 runs (39 atoms): 325 to 964 s each on 16 vCPUs (AMD EPYC).", "single points on a molecule, up to r²SCAN+rVV10, in VASP (39 atoms): 445 s on 16 vCPUs (AMD EPYC).", "single points on a molecule, up to PBE0, in VASP (39 atoms): 195 s on 16 vCPUs (AMD EPYC)."]}